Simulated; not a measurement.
{"step": "CNH* → CN* + H*", "face": "RhAl(110)", "about": "Part of a network of reactions for the thermal atomic layer deposition of RhAl on itself. The slab was cut from the crystal at rev-vdW-DF2's lattice (a = 2.990 Å), and is 6.4 Å thick, with its lowest 50% of atoms held and Al and Rh outermost. In rev-vdW-DF2 it had the lowest surface energy of 8 endings of 5 low-index faces that aren't polar, each in its smallest cell, at chemical potentials midway between those of the film's equilibria with its two neighbouring solids. In rev-vdW-DF2's tests of this slab with Cl, CO and an adatom, a finer k-mesh than the energies' moved an energy of adsorption by up to 0.04 eV (2.3%), a wider cell (where the site was the same) by 0.009 eV (0.5%), and more held layers by 0.06 eV (3.7%), where the percentages are of those energies' mean size.", "method": "Plane-wave PAW DFT in our DFT code. rev-vdW-DF2 made the structures and vibrations, from starts that learned potentials proposed, and r²SCAN+rVV10, optB88-vdW and RPBE are single points on those structures. optB88-vdW is close kin to rev-vdW-DF2, so their agreement shows little, and RPBE has no dispersion, so it binds large fragments too weakly. A star marks what is adsorbed. Each fragment is alone in its cell on a clean face, where a film that grows is crowded and rough. Energies are electronic, with no zero-point energy unless they say so. The slab is Al32Rh32, with its lowest 32 atoms held, in a cell of 1.01 nm² by 22.5 Å, with a dipole correction. Its k-mesh is 2×2 shifted for structures and 3×3 for energies, which are extrapolated from a Gaussian smearing of 0.2 eV. Each energy had a search for lower electronic states. rev-vdW-DF2's also tested for a magnet, and the other methods have spin only where it found one. Wavenumbers are with the slab held still, so by the reduced mass the stretch of a bond to one of its atoms is too low, by up to about half where that atom is much the lighter. Reactants and products are each at their lowest found, and apart, from runs that aren't among those timed here. Atoms count as bonded within 1.22 times the sum of their covalent radii plus 0.1 Å, and hollows of different stacking aren't told apart.", "search": "The learned potential PET-MAD began 18 scans and 40 guesses with the bonds half made, and refined the lowest, which it also tried at 24 other places. Another learned potential climbed from 32 copies of the lowest tops. DFT tried 3 of the lowest paths, and a lower one may exist. Moves between sites and conformers are taken to be faster than the step. One calculator jumped between all these structures, which is the likely cause of any warning on its trajectory's energy.", "known_errors": ["Against 15 barriers of small molecules on Ru, Rh, Ir and NiAl, derived from measurements (three are those of functionals that match molecular beams, one of them RPBE), the mean absolute error was 0.41 eV (46% of the mean size) in rev-vdW-DF2, 0.50 (55%) in r²SCAN+rVV10, 0.35 (39%) in optB88-vdW and 0.16 (18%) in RPBE. On average rev-vdW-DF2 put the 7 from the gas 0.56 eV (77%) too low, the 5 splittings on the surface 0.29 eV (31%) too low and the 3 recombinations 0.28 eV (22%) too high. In rev-vdW-DF2, 29 differences between them of over 0.2 eV (0.87 on average) were 58% off, and 86% had the right sign. So rev-vdW-DF2 missed our pass mark (0.2 eV and 25%, with differences under 50% off and 85% right in sign). RPBE met it. Trends between faces are barely tested. No measured case had a halogen, a precursor or a large ligand, or was on Mo or a silicide.", "A random 162 steps were searched again on PET-MAD alone, about three times as hard and from another seed. In rev-vdW-DF2 its top was over 0.1 eV lower (about 14% of a typical barrier) in 24, and that much higher in 11. Only 10 of the lower ones were converged saddles that lead to the products, and those were at most 0.5 eV lower.", "As a test of the program alone, VASP made r²SCAN+rVV10 single points on the same structures for 1099 steps of smaller fragments without spin. Its barriers differed from our DFT code's by a mean 0.004 eV (0.6% of their mean size), and by at most 0.03."], "outcome": "The top is a saddle that was converged on DFT's forces, with a negative curvature along its mode. DFT relaxations from its two sides gave the structures before and after it. Those could stop at 0.05 eV/Å, so either may be a shelf and no true minimum.", "top_above_the_reactants_eV": {"rev-vdW-DF2": 0.94, "r²SCAN+rVV10": 0.97, "optB88-vdW": 0.98, "RPBE": 1.11, "range": "0.17 eV, 17% of their mean size (0.04 eV without RPBE)"}, "reaction_energy_eV": {"rev-vdW-DF2": -0.12, "r²SCAN+rVV10": -0.24, "optB88-vdW": -0.1, "RPBE": 0.1, "range": "0.34 eV, 243% of their mean size (0.14 eV without RPBE)", "signs": "differ, but only by RPBE's"}, "rates": {"about": "By transition-state theory, at kT/h over the highest in free energy of the top and the two sides, with no tunnelling, diffusion or count of equivalent paths. Where two fragments meet, a constant is per site, and is to be multiplied by both coverages. The adsorbate's atoms vibrate harmonically on a rigid slab, with imaginary modes and those under 50 cm⁻¹ raised to that, which understates the entropy of what is loosely bound.", "°C": [200, 300, 400], "forward": {"rev-vdW-DF2_zero_point_change_to_the_top_eV": -0.16, "rev-vdW-DF2_prefactor_over_the_top_at_300_°C_per_s": "2.5e+12", "log10_rate_constant_per_s": {"rev-vdW-DF2": [4.0, 5.5, 6.6], "r²SCAN+rVV10": [3.7, 5.3, 6.3], "optB88-vdW": [3.6, 5.2, 6.3], "RPBE": [2.2, 4.0, 5.3], "range": [1.8, 1.5, 1.3], "range_without_RPBE": [0.4, 0.3, 0.3]}}, "backward": {"rev-vdW-DF2_zero_point_change_to_the_top_eV": -0.04, "rev-vdW-DF2_prefactor_over_the_top_at_300_°C_per_s": "3.5e+13", "log10_rate_constant_per_s": {"rev-vdW-DF2": [2.6, 4.6, 6.0], "r²SCAN+rVV10": [1.0, 3.3, 4.9], "optB88-vdW": [2.4, 4.5, 5.9], "RPBE": [3.2, 5.1, 6.4], "range": [2.2, 1.8, 1.5], "range_without_RPBE": [1.6, 1.3, 1.1]}}}, "in_rev-vdW-DF2": {"apart": {"CNH*": "C to 1 Rh", "CN*": "C to 1 Al and 2 Rh; N to 1 Al", "H*": "H to 1 Al and 2 Rh"}, "along_the_path": {"before": {"eV_against_the_top_on_the_structures_mesh": -0.96, "parting_N2–H3_Å": 1.01, "bonded": "C to 1 Rh"}, "top": {"eV_against_the_top_on_the_structures_mesh": 0.0, "parting_N2–H3_Å": 1.52, "bonded": "C to 2 Rh; H to 1 Rh"}, "after": {"eV_against_the_top_on_the_structures_mesh": -1.01, "parting_N2–H3_Å": 3.93, "bonded": "C to 1 Al and 1 Rh; N to 1 Al; H to 1 Al and 2 Rh"}}, "at_the_top": {"bonds_to_the_slab_Å": {"C1–Rh(s)": [1.98, 2.44], "H3–Rh(s)": [1.69]}, "own_bonds_Å": {"C1–N2": 1.21}, "bader_charge_e": -0.49, "bader_charges_e": {"C1": 0.52, "N2": -1.13, "H3": 0.12}, "work_function_eV": {"clean": 5.05, "with_it": 5.34}, "d_band_centre_of_the_bonded_atoms_when_clean_eV": -1.61, "largest_move_of_a_slab_atom_Å": 0.17, "wavenumbers_cm-1": "945i 42 145 180 337 369 386 1488 1838", "structure_Å": "C1 0.00 0.00 1.56; N2 0.52 0.75 2.34; H3 1.26 1.84 1.59; Rh(s) -0.64 -0.92 -0.07; Rh(s) 1.07 1.49 -0.06"}}, "run_times": ["a search for a fragment's poses with the learned potential PET-MAD (67 atoms): 107 s on 16 vCPUs (AMD EPYC).", "a search for a step's saddles with the learned potential PET-MAD (67 atoms): 724 s on 16 vCPUs (Intel Xeon).", "rev-vdW-DF2 search for a saddle and its ends in our DFT code, with the learned potential PET-MAD choosing the steps, 2 runs (67 atoms): 374 to 578 s each on 16 vCPUs (AMD EPYC, Intel Xeon).", "rev-vdW-DF2 relaxation of a slab in our DFT code (64 atoms): 21 s on 16 vCPUs (AMD EPYC).", "rev-vdW-DF2 single point on a slab in our DFT code, with a search for lower electronic states, 3 runs (64 to 67 atoms): 12 to 139 s each on 16 vCPUs (AMD EPYC).", "r²SCAN+rVV10 single point on a slab in our DFT code, with a search for lower electronic states, 2 runs (64 to 67 atoms): 55 to 92 s each on 16 vCPUs (AMD EPYC).", "optB88-vdW single point on a slab in our DFT code, with a search for lower electronic states, 2 runs (64 to 67 atoms): 19 to 40 s each on 16 vCPUs (AMD EPYC).", "RPBE single point on a slab in our DFT code, with a search for lower electronic states, 2 runs (64 to 67 atoms): 16 to 57 s each on 16 vCPUs (AMD EPYC).", "searches for saddles and their ends with a learned potential, and not DFT (67 atoms): 14 s on one shared H100.", "rev-vdW-DF2 force constants of an adsorbate by finite differences in our DFT code (67 atoms): 140 s on 16 vCPUs (AMD EPYC)."]}